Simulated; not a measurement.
{"formula": "Li2SnBr6", "space_group": "R-3", "property": "electric field gradients and quadrupole couplings", "method": {"name": "r²SCAN+rVV10", "program": "dft", "known_error": "In our tests on 74 crystals, 83 quadrupole couplings of various elements lay typically 10% from the measured ones, and within 25% four times in five, though small ones can be far off."}, "notes": ["The gradients are for atoms at rest. Vzz is the tensor's principal value of largest size. A coupling is the size of eQVzz/h, for the isotope's tabulated quadrupole moment Q (Stone, IAEA, INDC(NDS)-0833, 2021).", "Spin–orbit coupling is left out, which can move the gradients at and beside Sn. In our tests it moved some heavy elements' by next to nothing, and Bi's in Bi₂Se₃ by over half.", "The remaining notes are on the crystal's structure and ground state.", "The gap of a halide in r²SCAN+rVV10 is typically 25 to 35% too narrow, by our tests.", "With spin–orbit coupling a gap in r²SCAN+rVV10 is usually too narrow, so it needn't be nearer the real one than the gap without."], "structure": {"cell": {"a": 6.655, "c": 18.69}, "sites": [["Li", "6c", 0, 0, 0.3324], ["Sn", "3a", 0, 0, 0], ["Br", "18f", 0.0031, 0.3241, 0.0809]], "relaxed_in": "r²SCAN+rVV10", "starting_structure": "a calculated one, made by putting other elements into a structure from the Materials Project or the Crystallography Open Database and relaxing it with the learned potential PET-OMat"}, "values": {"sites": {"Li": {"Vzz_1e21_V_per_m2": 0.0}, "Sn": {"Vzz_1e21_V_per_m2": 0.21, "asymmetry": 0.0}, "Br": {"Vzz_1e21_V_per_m2": 34.9, "asymmetry": 0.05, "Vzz_axis": "towards a neighbouring Sn", "isotope": "79Br", "quadrupole_coupling_size_MHz": 261, "highest_NQR_line_MHz": 130}}}, "ground_state": {"method": "r²SCAN+rVV10", "program": "dft", "energy_above_hull_meV_per_atom": 0, "magnetic_order": "none"}, "notes_on_the_results": {"notes": ["Among the atoms of Br, Vzz lies along 3 different directions.", "By Löwdin's projections, Br's p orbital along the axis of Vzz holds 1.57 electrons, and the two across it 1.93 each on average. These counts move charge from anions to cations, so they compare only between sites with like neighbours, and to about 0.03 electron. In our tests such counts followed large changes of a gradient, but not always those of about 10%.", "At Li, Vzz is under 0.005 in size, and is counted as zero."]}, "run_times": {"this_property": ["r²SCAN+rVV10 single point with electric field gradients (9 atoms, 196 k-points): 15 s on 4 vCPUs (Intel Xeon).", "r²SCAN+rVV10 single point (9 atoms, 196 k-points): 31 s on 4 vCPUs (Intel Xeon).", "Together these used 3.1 vCPU-minutes."]}}